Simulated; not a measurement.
{"formula": "Sr2CaAl2P4", "space_group": "C2/m", "property": "infrared spectrum", "method": {"name": "r²SCAN, from the harmonic vibrations at Γ and the Born charges", "program": "dft", "known_error": "In our tests of r²SCAN on 200 measured infrared and Raman lines of 41 crystals, half of the frequencies were within 1.6% and nine in ten within 7%, soft ones worst, but no intensity was compared with a measurement."}, "notes": ["By symmetry, the optical modes are 8Ag + 4Bg, seen in Raman spectra alone; and 4Au + 8Bu, seen in infrared spectra alone.", "Only a few kinds of bond are examined in naming a mode's motion, so it may also stretch others.", "The lines are at their harmonic, transverse frequencies. Stability away from Γ wasn't calculated. Intensities are areas, averaged over directions and for a mole of the formula as it's written. A relative one has the largest as 100, and is null where symmetry forbids the line. Brackets give the direction of the field that is absorbed. Only the main shares of the kinetic energy are given."], "caution": "Some of these results are doubtful; see the notes after them.", "values": {"infrared_active_lines": 12, "strongest_line_cm-1": 319, "its_intensity_km_per_mol": 1049, "total_intensity_km_per_mol": 5132, "highest_polar_longitudinal_frequency_cm-1": 477, "lines": [{"frequency_cm-1": 72, "symmetry": "Bg", "relative_intensity": null, "raman_active": true, "kinetic_energy": "Sr 99%"}, {"frequency_cm-1": 94, "symmetry": "Bu (⊥ b)", "relative_intensity": 4, "raman_active": false, "kinetic_energy": "Sr 44%, P 20%, Al 19%"}, {"frequency_cm-1": 95, "symmetry": "Ag", "relative_intensity": null, "raman_active": true, "kinetic_energy": "Sr 99%"}, {"frequency_cm-1": 100, "symmetry": "Au (∥ b)", "relative_intensity": 13, "raman_active": false, "kinetic_energy": "Sr 53%, P 22%, Al 16%"}, {"frequency_cm-1": 130, "symmetry": "Ag", "relative_intensity": null, "raman_active": true, "kinetic_energy": "Sr 92%"}, {"frequency_cm-1": 131, "symmetry": "Bu (⊥ b)", "relative_intensity": 39, "raman_active": false, "kinetic_energy": "P 46%, Sr 33%, Al 16%"}, {"frequency_cm-1": 158, "symmetry": "Au (∥ b)", "relative_intensity": 0, "raman_active": false, "kinetic_energy": "P 48%, Ca 40%"}, {"frequency_cm-1": 161, "symmetry": "Bg", "relative_intensity": null, "raman_active": true, "kinetic_energy": "P 71%, Al 29%"}, {"frequency_cm-1": 166, "symmetry": "Bu (⊥ b)", "relative_intensity": 27, "raman_active": false, "kinetic_energy": "Ca 38%, P 31%, Sr 31%"}, {"frequency_cm-1": 173, "symmetry": "Ag", "relative_intensity": null, "raman_active": true, "kinetic_energy": "P 61%, Al 35%"}, {"frequency_cm-1": 194, "symmetry": "Bu (⊥ b)", "relative_intensity": 31, "raman_active": false, "kinetic_energy": "Ca 58%, P 37%"}, {"frequency_cm-1": 196, "symmetry": "Ag", "relative_intensity": null, "raman_active": true, "kinetic_energy": "P 76%, Al 23%"}, {"frequency_cm-1": 219, "symmetry": "Bg", "relative_intensity": null, "raman_active": true, "kinetic_energy": "P 94%"}, {"frequency_cm-1": 249, "symmetry": "Au (∥ b)", "relative_intensity": 66, "raman_active": false, "kinetic_energy": "P 57%, Ca 41%"}, {"frequency_cm-1": 251, "symmetry": "Bu (⊥ b)", "relative_intensity": 52, "raman_active": false, "kinetic_energy": "Ca 50%, P 46%"}, {"frequency_cm-1": 260, "symmetry": "Ag", "relative_intensity": null, "raman_active": true, "kinetic_energy": "P 58%, Al 40%"}, {"frequency_cm-1": 282, "symmetry": "Ag", "relative_intensity": null, "raman_active": true, "kinetic_energy": "P 70%, Al 29%", "motion": "stretches Al–P"}, {"frequency_cm-1": 300, "symmetry": "Bu (⊥ b)", "relative_intensity": 8, "raman_active": false, "kinetic_energy": "P 79%"}, {"frequency_cm-1": 310, "symmetry": "Ag", "relative_intensity": null, "raman_active": true, "kinetic_energy": "P 94%", "motion": "stretches Al–P"}, {"frequency_cm-1": 319, "symmetry": "Au (∥ b)", "relative_intensity": 100, "raman_active": false, "kinetic_energy": "Al 58%, P 41%", "motion": "stretches Al–P"}, {"frequency_cm-1": 319, "symmetry": "Bg", "relative_intensity": null, "raman_active": true, "kinetic_energy": "Al 66%, P 34%", "motion": "stretches Al–P"}, {"frequency_cm-1": 356, "symmetry": "Bu (⊥ b)", "relative_intensity": 59, "raman_active": false, "kinetic_energy": "Al 54%, P 43%", "motion": "stretches Al–P"}, {"frequency_cm-1": 442, "symmetry": "Bu (⊥ b)", "relative_intensity": 89, "raman_active": false, "kinetic_energy": "Al 63%, P 35%", "motion": "stretches Al–P"}, {"frequency_cm-1": 461, "symmetry": "Ag", "relative_intensity": null, "raman_active": true, "kinetic_energy": "Al 65%, P 35%", "motion": "stretches Al–P"}]}, "structure": {"cell": {"a": 15.344, "b": 3.957, "c": 7.379, "beta": 110.17}, "sites": [["Sr", "4i", 0.1214, 0, 0.5407], ["Ca", "2a", 0, 0, 0], ["Al", "4i", 0.3286, 0, 0.0207], ["P", "4i", 0.2135, 0, 0.1871], ["P", "4i", 0.4729, 0, 0.2561]], "relaxed_in": "r²SCAN", "starting_structure": "a calculated one from the Alexandria database"}, "ground_state": {"method": "r²SCAN", "program": "dft", "energy_above_hull_meV_per_atom": 49, "magnetic_order": "none"}, "notes_on_the_results": {"notes": ["The second strongest line, at 442 cm⁻¹, is 89% as strong as the strongest, so a small error could make them change places.", "The Born charges, as means over directions and each element's atoms, are 2.65 for Sr, 2.15 for Ca, 2.06 for Al and −2.89 for P. A line's dipole needn't follow from the mean Born charges, since their principal values run from 2.21 to 3.22 for Sr, from 1.16 to 3.02 for Ca, from 1.00 to 2.72 for Al and from −3.49 to −2.35 for P.", "The remaining notes are on the crystal's structure and ground state.", "At its size, the gap in r²SCAN is typically 20 to 40% too narrow, by our tests, and can be under half the real one."]}, "run_times": {"this_property": ["r²SCAN DFPT Γ-point phonons, permittivity and Born charges with their ground state (9 atoms, 135 k-points, 525-point k-mesh for the density and further k-points of its own for the field's response): 70 s on 16 vCPUs (AMD EPYC)."]}}